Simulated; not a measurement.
{"material": "A free film of tetragonal (P4₂/nmc) HfO2 with (001) faces, 6 layers of cations thick, at its crystal's own lattice, with 2 × (O replaced by 2 F) on each face of the cell", "series": ["A free film of tetragonal (P4₂/nmc) HfO2 with (001) faces, 6 layers of cations thick, at its crystal's own lattice, with both faces ended alike. What changes is the ending.", "A free film of HfO2 with faces that come from the fluorite cube's {100}, 6 layers of cations thick, at its crystal's own lattice, with 2 × (O replaced by 2 F) on each face of the cell. What changes is the phase and its face.", "A free film of tetragonal (P4₂/nmc) HfO2 with (001) faces, 6 layers of cations thick, at its crystal's own lattice, with n × (O replaced by 2 F) on each face of the cell. What changes is the number n.", "A free film of a compound in the phase tetragonal (P4₂/nmc) with (001) faces, 6 layers of cations thick, at its crystal's own lattice, with 2 × (O replaced by 2 F) on each face of the cell. What changes is the compound.", "A free film of tetragonal (P4₂/nmc) HfO2 with (001) faces, at its crystal's own lattice, with 2 × (O replaced by 2 F) on each face of the cell. What changes is the thickness."], "method": "Plane-wave PAW DFT in VASP 6.6.1, with static nuclei and a 600 eV cutoff, on a neutral periodic film of Hf12O20F8 with 14 Å of vacuum and a dipole correction. It was cut from the crystal's r²SCAN+rVV10 structure (indexed on a cell of 3.565, 3.565 and 5.157 Å at 90.0°, 90.0° and 90.0°), with a face of 5.042 × 5.042 Å at 90.0°. Energies are on a 2×2 k-mesh that is shifted off Γ. Levels are on a 2×2 one with Γ, which can miss a band's edge, and so are HSE06's energies, as differences from r²SCAN+rVV10's. One-shot HSE06 is HSE06's energy and levels on r²SCAN+rVV10's orbitals, without self-consistency. There is no vibrational energy, substrate or electrode. The learned potential PET-MAD, with an electrostatic term of ours, relaxed 692 arrangements of a face on 2 cuts of the crystal, with the inside held, and then 72 whole films. It also relaxed 2 starts made from the forms that like films take at another thickness or strain, in a smaller cell or in a like compound. With steps from PET-MAD, r²SCAN+rVV10 relaxed 4 structures, and this is the lowest that keeps the phase. The others ended -0.61, -1.34 and -1.45 eV from it. One that only DFT keeps may have little or no barrier against leaving its phase. No larger cell was searched, and no other phase unless this film or a like one fell into it. Every atom was free, with no symmetry. The other functionals' values are single points on that structure and on its crystal's. By our own marks, a film keeps its phase if at most a twentieth of its middle layers' bonds break, as few are new, and as vectors they lie within 0.3 Å of the crystal's on average, and keep 40% of the differences between their lengths. A bond that moves by over 1.2 Å counts as broken.", "known_errors": ["We have no measured energy for this sort of ending.", "The crystals' ionisation energies in HSE06, one-shot or self-consistent, against 9 from photoemission on oxides and GaN: 7% off on average (our mark is 10%), and 3 are too large in size; the changes between them are 71% off (mark 50%), and 24 of 27 go the right way. This missed our marks.", "A search with twice the effort, from another seed, found a lower form, by over 0.02 J/m², in 3 of 34 films with an ending or moved ions that keep their phase. The largest gain was 0.09 J/m², or 8% of their mean surface energy.", "The records give the forms so found, but a film with no such start may have missed as much.", "In PBEsol, Quantum ESPRESSO's energies for each area differ from VASP's by 1.1% on average, in 82 of our bare films.", "On average over the 348 of our bare HfO2 films that had both, one-shot HSE06 differs from self-consistent HSE06 by 0.3% in the energy for each area, +0.05 eV (+0.6%) in the ionisation energy and +0.13 eV (+2.5%) in the gap.", "Another code, our DFT code, with its own PAW files, puts the polar, antipolar and tetragonal crystals' r²SCAN+rVV10 energies over the monoclinic's within 2.1 meV per cation of VASP's, and within 3.5%."], "doubts": ["Some of these results are doubtful; see the notes after them."], "thickness_at_the_crystal's_density_nm": 1.55, "r²SCAN+rVV10_phase": "Of the 48 bonds that its middle has as cut, it has broken 0, and it has made 0 new. As vectors they lie 0.23 Å from the crystal's, and have 43% of the differences between their lengths. The coordination there is 7.1. So it keeps its phase. It is only metastable, as another film that was found lies 1.45 eV a cell (121 meV per cation) lower in r²SCAN+rVV10, at the same lattice. Of the 48 bonds that that one's middle has as cut, it has broken 0, and it has made 0 new. As vectors they lie 0.33 Å from the crystal's, and have -0% of the differences between their lengths. The coordination there is 7.2. So it has left its phase, as it was cut. Of the compound's crystals that we calculated, each turned and strained to fit, the nearest to its middle is tetragonal (P4₂/nmc), with the atoms a root-mean-square 0.03 Å off, and the next is cubic P-43m (the rhombohedral R3m phase before any strain), at 0.15 Å. So it may be the same phase turned or shifted.", "energies": {"about": "The film's energy over that of its crystal and the gases, for the area of its two faces, so it's their mean. The cell takes up 8 HF and gives off 4 H2O, as free molecules at 0 K.", "surface_energy_J_per_m2": {"r²SCAN+rVV10": -0.85, "r²SCAN": -0.99, "PBEsol": -0.752, "LDA": -0.996, "one-shot HSE06": -0.786, "HSE06": -0.787}, "the_compound's_usual_phase": "monoclinic (P2₁/c)", "the_film's_energy_over_that_phase's_crystal_and_the_gases_meV_per_cation": {"r²SCAN+rVV10": -97.0, "r²SCAN": -114.4, "PBEsol": -64.0, "LDA": -148.9, "one-shot HSE06": -52.4, "HSE06": -53.4}, "its_own_crystal's_part_of_that_meV_per_cation": {"r²SCAN+rVV10": 127.8, "r²SCAN": 147.5, "PBEsol": 134.8, "LDA": 114.6, "one-shot HSE06": 155.5, "HSE06": 154.7}, "coverage": "7.87 × (O replaced by 2 F) per nm²", "energy_of_the_change_from_the_bare_film_eV": {"for": "each (O replaced by 2 F)", "r²SCAN+rVV10": -2.082, "r²SCAN": -1.964, "PBEsol": -1.742, "LDA": -2.177, "one-shot HSE06": -1.681, "HSE06": -1.679, "methods_agree_on_the_sign": "yes"}}, "r²SCAN+rVV10_stress": {"about": "The film's stress beyond its crystal's, as the mean of its two faces. It's positive where a face would shrink, and x is along the cell's first axis.", "surface_stress_N_per_m": {"xx": -6.07, "yy": -0.63, "xy": -0.56}}, "levels_eV": {"the_top's_vacuum_over_the_bottom's": {"r²SCAN+rVV10": 0.0, "r²SCAN": 0.0, "PBEsol": 0.0, "LDA": 0.0, "HSE06": 0.0}, "about_the_edges": "Against the vacuum beside each face. The film's own edges are its last filled and first empty levels, wherever in the film they lie. The crystal's edges are those of the bulk, placed by the mean potential at the middle layers' cations, so they leave out surface states and confinement.", "the_film's_own_edges": {"r²SCAN+rVV10": {"top": {"ionisation_energy": 8.26, "electron_affinity": 3.66}, "bottom": {"ionisation_energy": 8.26, "electron_affinity": 3.67}, "gap": 4.59}, "one-shot HSE06": {"top": {"ionisation_energy": 9.06, "electron_affinity": 3.18}, "bottom": {"ionisation_energy": 9.06, "electron_affinity": 3.18}, "gap": 5.88}, "HSE06": {"top": {"ionisation_energy": 9.07, "electron_affinity": 3.37}, "bottom": {"ionisation_energy": 9.07, "electron_affinity": 3.37}, "gap": 5.7}}, "the_crystal's_edges": {"r²SCAN+rVV10": {"top": {"ionisation_energy": 8.71, "electron_affinity": 3.55}, "bottom": {"ionisation_energy": 8.72, "electron_affinity": 3.55}, "gap": 5.17}, "one-shot HSE06": {"top": {"ionisation_energy": 9.43, "electron_affinity": 3.08}, "bottom": {"ionisation_energy": 9.43, "electron_affinity": 3.08}, "gap": 6.35}, "HSE06": {"top": {"ionisation_energy": 9.53, "electron_affinity": 3.28}, "bottom": {"ionisation_energy": 9.53, "electron_affinity": 3.28}, "gap": 6.25}}, "change_in_the_crystal's_ionisation_energy_from_the_bare_film_as_the_faces'_mean": {"r²SCAN+rVV10": 0.4, "one-shot HSE06": 0.41, "HSE06": 0.49, "methods_agree_on_the_sign": "yes"}}, "r²SCAN+rVV10_structure": {"about": "Coordinations are Hoppe's effective ones, with their weighted bond lengths. An anion's charge is Bader's, with its hydrogens'. A face's anions are those down to 1.2 Å under its outer layer of cations.", "space_group_within_0.05_A": "Pc", "its_cut_leaves_two_like_faces": true, "the_crystal": {"coordination": 6.8, "bond_A": 2.143, "bader_charge_e": 2.67, "anions": ["8 O on 4 cations at 2.21 Å, -1.33 e"]}, "layers_of_cations_from_the_top": {"coordination": [6.6, 7.2, 7.1, 7.1, 7.2, 6.6], "bond_A": [2.075, 2.152, 2.15, 2.15, 2.152, 2.075], "bader_charge_e": [2.7, 2.69, 2.67, 2.67, 2.69, 2.7]}, "spacings_between_them_A": [2.763, 2.529, 2.535, 2.529, 2.763], "their_changes_from_the_crystal's_percent": [7.1, -1.9, -1.7, -1.9, 7.1], "each_face's_anions_and_any_foreign_ones_inside": {"top": ["3 F on 2 cations at 2.09 Å, -0.74 e", "1 O on 2 cations at 1.93 Å, -1.15 e"], "bottom": ["3 F on 2 cations at 2.09 Å, -0.74 e", "1 O on 2 cations at 1.93 Å, -1.15 e"], "inside": ["2 F on 3 cations at 2.22 Å, -0.79 e"]}, "cell_A": [[5.042, 0.0, 0.0], [0.0, 5.042, 0.0], [0.0, 0.0, 29.5]], "fractional_positions": {"F": "0.2352 0.2317 0.7626; 0.1211 0.7298 0.7446; 0.6006 0.8486 0.7392; 0.8470 0.8098 0.6682; 0.3465 0.8096 0.3318; 0.1001 0.8483 0.2608; 0.6206 0.7294 0.2554; 0.7346 0.2313 0.2374", "O": "0.7355 0.3492 0.7560; 0.1916 0.2328 0.6772; 0.6958 0.2856 0.6708; 0.3360 0.7029 0.6622; 0.2834 0.2592 0.5899; 0.7154 0.7449 0.5898; 0.7839 0.2512 0.5837; 0.2147 0.7503 0.5808; 0.7843 0.7443 0.5040; 0.2147 0.2542 0.5033; 0.7147 0.2541 0.4967; 0.2843 0.7443 0.4960; 0.7145 0.7502 0.4192; 0.2836 0.2510 0.4162; 0.2152 0.7448 0.4102; 0.7832 0.2591 0.4101; 0.8355 0.7027 0.3378; 0.1953 0.2854 0.3292; 0.6911 0.2326 0.3228; 0.2349 0.3489 0.2440", "Hf": "0.9297 0.0793 0.7246; 0.4399 0.4858 0.7201; 0.5000 0.0089 0.6295; 0.0174 0.4986 0.6279; 0.5034 0.5060 0.5433; 0.9944 0.0025 0.5427; 0.4943 0.0026 0.4573; 0.0033 0.5059 0.4567; 0.5171 0.4985 0.3721; 0.9997 0.0087 0.3705; 0.9394 0.4855 0.2799; 0.4292 0.0791 0.2754"}}, "notes_on_the_results": {"doubts": ["Any faces with which it leaves its phase are passed over, so its faces needn't be those that it has at other thicknesses.", "The bare film that its change counts from is only metastable, 0.19 J/m² over one that has left the phase, in r²SCAN+rVV10.", "No barrier towards the lower film was calculated, so this one may only rest on a shoulder on the way there."]}, "run_times": ["a crystal's r²SCAN+rVV10 relaxation in VASP, with steps from PET-MAD, 6 runs (12 atoms): 264 to 519 s each on 8 vCPUs (AMD EPYC).", "a search of the faces with the learned potential PET-MAD, 6 runs (36 to 40 atoms): 140 to 396 s each on 16 vCPUs (AMD EPYC, Intel Xeon).", "a film's r²SCAN+rVV10 relaxation in VASP, with steps from PET-MAD, 7 runs (36 to 40 atoms): 485 to 2,256 s each on 16 vCPUs (AMD EPYC, Intel Xeon).", "relaxations with the learned potential PET-MAD, 6 runs (36 to 40 atoms): 31 to 65 s each on 8 vCPUs (AMD EPYC, Intel Xeon).", "a film's single points in VASP, in r²SCAN+rVV10, r²SCAN, PBEsol and the LDA, with Bader's charges by critic2, 2 runs (36 to 40 atoms): 533 to 541 s each on 16 vCPUs (AMD EPYC).", "a film's one-shot HSE06 single point in VASP, after one in r²SCAN+rVV10, 2 runs (36 to 40 atoms): 317 to 447 s each on 16 vCPUs (AMD EPYC).", "a film's HSE06 single point in VASP, after one in r²SCAN+rVV10, 2 runs (36 to 40 atoms): 1,336 to 2,087 s each on 32 vCPUs (AMD EPYC, Intel Xeon).", "a crystal's single points in VASP, in r²SCAN+rVV10, r²SCAN, PBEsol and the LDA, with Bader's charges by critic2, 2 runs (12 atoms): 239 to 288 s each on 8 vCPUs (AMD EPYC).", "a crystal's one-shot HSE06 single point in VASP, after one in r²SCAN+rVV10, 3 runs (12 atoms): 135 to 173 s each on 8 vCPUs (AMD EPYC).", "a crystal's HSE06 single point in VASP, after one in r²SCAN+rVV10 (12 atoms): 555 s on 16 vCPUs (AMD EPYC).", "a crystal's HSE06 single point in VASP, after one in r²SCAN+rVV10, 2 runs (12 atoms): 583 to 947 s each on 32 vCPUs (AMD EPYC).", "a crystal's r²SCAN+rVV10 relaxation in VASP, with steps from PET-MAD, 3 runs (12 to 24 atoms): 415 to 482 s each on 16 vCPUs (AMD EPYC).", "a crystal's single points in VASP, in r²SCAN+rVV10, r²SCAN, PBEsol and the LDA, with Bader's charges by critic2 (12 atoms): 176 s on 16 vCPUs (AMD EPYC).", "a molecule's r²SCAN+rVV10 relaxation in VASP, and its single points in the other functionals, 2 runs (2 to 3 atoms): 457 to 496 s each on 16 vCPUs (AMD EPYC)."]}